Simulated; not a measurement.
{"formula": "LuPt3", "space_group": "Pm-3m", "property": "relaxed structure and ground state", "method": {"name": "PBEsol", "program": "VASP 6.6.1", "in_general": "The crystal is relaxed with density functional theory in VASP, a plane-wave PAW code, using PBEsol, a GGA functional, with spin. DFT starts from a learned potential's guess (PET-MAD or PET-OMat) where that lies near the starting structure, and from the starting structure too where the guess goes far. A few collinear magnetic orders are tried wherever a moment survives, and the relaxation keeps the starting symmetry unless such an order lowers it. All this is at 0 K, for perfectly ordered crystals, without zero-point energy, spin–orbit coupling, a Hubbard U or long-range dispersion forces. VASP gives the energies, forces and stresses, and our own optimiser moves the atoms and the cell, with the stress corrected for the finite cutoff."}, "structure": {"cell": {"a": 4.027}, "sites": [["Lu", "1a", 0, 0, 0], ["Pt", "3c", 0, 0.5, 0.5]], "relaxed_in": "PBEsol", "starting_structure": "a measured one from the Crystallography Open Database", "before_relaxation": {"space_group": "Pm-3m", "cell": {"a": 4.027}, "sites": [["Lu", "1a", 0, 0, 0], ["Pt", "3c", 0, 0.5, 0.5]]}}, "values": {"volume_Å3_per_atom": 16.33, "density_g_per_cm3": 19.33, "formation_energy_eV_per_atom": -1.034, "band_gap_eV": 0.0, "magnetic_order": "none"}, "measured": ["Measured at an unlisted temperature: a = 4.027 Å (Erdmann and Keller, Journal of Solid State Chemistry 7, 40, 1973; COD 1523563). The relaxed volume is the same."], "notes_on_the_results": {"notes": ["Relaxed LuPt₃: space group Pm-3m, 4 atoms in the primitive cell, 16.33 Å³ per atom, 19.33 g/cm³", "Neighbours: Lu has 12 Pt at 2.85 Å [cuboctahedron]. Pt has 4 Lu at 2.85 Å and 8 Pt at 2.85 Å [cuboctahedron].", "Formation energy: −1.034 eV per atom, from hcp Lu (space group P6_3/mmc) and fcc Pt (space group Fm-3m).", "Magnetism: no moments. No lower state came from starting with parallel spins.", "Band gap (PBEsol): none, so it is a metal. The density of states at the Fermi level, averaged over about 0.1 eV, is 0.76 per eV per atom."]}, "run_times": {"this_calculation": ["VASP, PBEsol single point, 3 runs (4 atoms, light settings): from 9 s (500 k-points) to 18 s (500 k-points, spin-polarised) on 16 vCPUs, summing to 40 s.", "The learned potential PET-OMat, finite-difference Hessian to precondition DFT's relaxation, 2 runs (4 atoms): 9 to 10 s each on 4 vCPUs (AMD EPYC).", "VASP, PBEsol relaxation, 2 runs (4 atoms, 3 steps): 36 s (500 k-points) and 45 s (13×13×13 k-mesh) on 16 vCPUs.", "VASP, PBEsol single point with band energies (4 atoms, 686 k-points, bands at 78 k-points): 26 s on 16 vCPUs (AMD EPYC).", "Together these used 40 vCPU-minutes."]}}